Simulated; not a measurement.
{"formula": "BiScTe3", "space_group": "R3m", "property": "point defect", "of": {"defect": "Pb on Bi's site"}, "method": {"name": "r²SCAN+rVV10 supercell at one k-point, searched from several starting structures in PBEsol, corrected for its size, and set against HSE06's band edges", "program": "VASP 6.6.1, with our DFT code for the band edges and the permittivity, and pydefect 0.10.1 for the correction", "known_error": "Twenty-four acceptors' levels were 0.26 eV from measured ones on average, and mostly too deep; formation energies were 0.5 eV off for Schottky and Frenkel pairs, nearly all in halides, and a like calculation of neutral oxygen vacancies was 0.8 eV off."}, "notes": ["Charges from +1 to −1 were calculated, in a supercell of 50 atoms whose images lie 11.2 Å apart. There, at one mean-value k-point, away from Γ, VASP relaxed eight defect structures with PBEsol, and then, with r²SCAN+rVV10, the best at each charge that the defect held. A relaxation stops, often at its first step in the second functional, once it is predicted to gain under 4 meV more in the first or 8 meV in the second, and that gain is counted. One that runs out of steps may have up to 50 meV left. The size correction (after Kumagai and Oba) uses a static permittivity of 17 to 43 by axis.", "Spin–orbit coupling is left out, and could move a level in the 6p shell of Pb by half an eV or more, though hardly one in its 6s shell.", "Only the nearest neighbours are listed, so longer bonds may be left out.", "The remaining notes are on the crystal's structure and ground state.", "Without spin–orbit coupling, the gap in r²SCAN+rVV10 of a compound of Pb, Bi or Po can be far wider than the real one, as it is in PbTe and Bi₂Te₃.", "With spin–orbit coupling a gap in r²SCAN+rVV10 is usually too narrow, so it needn't be nearer the real one than the gap without."], "values": {"host_band_gap_eV": 1.29, "stable_charges": [0, -1], "transition_levels": [{"charges": "0/-1", "above_valence_band_eV": 0.01, "below_conduction_band_eV": 1.28, "kind": "shallow acceptor"}], "formation_energy_with_fermi_level_at_valence_band_top_eV": {"0": 0.21, "-1": 0.21}, "formation_energy_with_fermi_level_in_mid_gap_eV": -0.43, "growth_for_these_energies": {"favours_the_defect": "most", "chemical_potentials_from_elements_at_0_K_eV": {"Pb": -1.01, "Bi": -0.67}, "in_equilibrium_with": ["the phases into which the crystal would decompose, in its place", "elemental Te", "solid Bi₂Te₃ from the Materials Project", "solid PbBi₆Te₁₀ from the Materials Project"]}}, "structure": {"cell": {"a": 4.248, "c": 30.965}, "sites": [["Bi", "3a", 0, 0, 0], ["Sc", "3a", 0, 0, 0.2038], ["Te", "3a", 0, 0, 0.3895], ["Te", "3a", 0, 0, 0.5946], ["Te", "3a", 0, 0, 0.8221]], "relaxed_in": "r²SCAN+rVV10", "starting_structure": "a calculated one, made by putting other elements into a structure from the Materials Project or the Crystallography Open Database and relaxing it with the learned potential PET-OMat"}, "ground_state": {"method": "r²SCAN+rVV10", "program": "our DFT code", "energy_above_hull_meV_per_atom": 23, "magnetic_order": "none"}, "notes_on_the_results": {"notes": ["Aligned by the mean electrostatic potential, HSE06's valence-band top lies 0.11 eV below r²SCAN+rVV10's, and its conduction-band bottom 0.17 eV above r²SCAN+rVV10's, whose gap is 1.01 eV with the supercell's settings. Spin–orbit coupling is left out, and may narrow that gap by up to about 1 eV. Unless it is said below, a deep level stays put while those edges move, so its depth changes by that edge's shift.", "The level (0/−1) is shallow: no deeper state of its hole was found by a search that began in PBEsol, and a hydrogen-like model with a calculated band mass of 0.59 free-electron masses binds it by under 0.01 eV.", "At a charge of −1, it has 6 Te at 3.07 to 3.34 Å, where Bi had 6 Te at 3.01 to 3.32 Å.", "These energies put the crystal 23 meV per atom above its competing phases of other formulas, which is within the functional's error, so it is taken as level with them, which narrows the chemical potentials' range or fixes them.", "With the Fermi level less than 1.07 eV below the conduction-band bottom its energy is below zero, so it would form until it had pushed the Fermi level back."]}, "run_times": {"this_property": ["Our DFT code, r²SCAN single point, 2 runs (5 atoms): 5 s (64 k-points) and 17 s (338 k-points) on 4 vCPUs (Intel Xeon).", "Our DFT code, r²SCAN single point with band energies, 5 runs (5 atoms): from 4 s (121 k-points, bands at 4 k-points) to 8 s (64 k-points, bands at 49 k-points) on 4 vCPUs, summing to 30 s.", "Our DFT code, HSE06 single point with band energies (5 atoms, 100 k-points, bands at 3 k-points): 93 s on 16 vCPUs (AMD EPYC).", "Our DFT code, r²SCAN DFPT Γ-point phonons, permittivity and Born charges with their ground state (5 atoms, 169 k-points, further k-points of its own for the field's response): 38 s on 16 vCPUs (AMD EPYC).", "pydefect, finite-size charge corrections, 7 runs: 2 to 3 s each on 4 vCPUs (AMD EPYC), summing to 16 s.", "Its runs, timed or not, include those on the perfect crystal, and any on an element, but not those behind its hull of competing phases."]}}